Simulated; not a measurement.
{"formula": "C6H4AgN5", "space_group": "P-1", "property": "Seebeck coefficient against doping and temperature", "of": {"carriers": "holes"}, "method": {"name": "Boltzmann equation at a constant relaxation time, on r²SCAN's bands with spin–orbit coupling and without rVV10", "program": "The DFT code and BoltzTraP2 26.3.1", "known_error": "In our only tests with gaps over 1 eV in r²SCAN, on three oxides and TiCoSb, whose gaps reach 2.2 eV, it fell short of all 14 measured coefficients, typically by a third."}, "notes": ["BoltzTraP2 interpolated the bands from 103 k-points that symmetry leaves distinct, and misses further points near the edges by about 1 meV.", "Each mass is that of one parabolic band with as many holes and the same conductivity or Seebeck coefficient.", "The values without an axis are for grains of all orientations side by side. In so low a symmetry the axes are the conductivity's principal ones, which are found anew at each doping and temperature.", "While one sign of carrier conducts, the coefficient depends on how the relaxation time changes with energy, and not on its length. The second set of values has scattering in proportion to the density of states, which in doped crystals missed measurements by more, nearly always falling short, and sometimes had the wrong sign.", "Doping only moves the Fermi level in the static crystal's bands, which is crude at 10²¹ per cm³. Phonon drag and polarons are left out, and whether the crystal can be so doped or so heated isn't calculated.", "The remaining notes are on the crystal's structure and ground state.", "The gap in r²SCAN+rVV10 is typically 20 to 30% too narrow, by our tests."], "caution": "Some of these results are doubtful; see the notes after them.", "values": {"net_doping_per_cm3": [1e+18, 1e+19, 1e+20, 1e+21], "seebeck_coefficient_microvolt_per_K": {"300 K": [726, 528, 331, 149], "600 K": [785, 586, 388, 189], "900 K": [799, 601, 402, 199]}, "seebeck_coefficient_with_scattering_by_density_of_states_microvolt_per_K": {"300 K": [661, 463, 267, 92], "600 K": [748, 550, 352, 159], "900 K": [779, 581, 382, 183]}, "seebeck_coefficient_by_axis_microvolt_per_K": {"best conducting": {"300 K": [711, 512, 316, 137], "600 K": [777, 579, 380, 184], "900 K": [797, 599, 400, 200]}, "second": {"300 K": [750, 552, 355, 167], "600 K": [796, 598, 399, 195], "900 K": [803, 605, 406, 200]}, "third": {"300 K": [723, 525, 328, 138], "600 K": [775, 576, 378, 177], "900 K": [790, 592, 393, 190]}}, "conductivity_over_relaxation_time_1e18_per_ohm_m_s": {"300 K": [0.0049, 0.049, 0.48, 4.1], "600 K": [0.0031, 0.03, 0.3, 2.7], "900 K": [0.0022, 0.022, 0.22, 2.0]}, "conductivity_over_relaxation_time_by_axis_1e18_per_ohm_m_s": {"best conducting": {"300 K": [0.0083, 0.083, 0.81, 6.4], "600 K": [0.0047, 0.047, 0.46, 4.1], "900 K": [0.0032, 0.032, 0.32, 2.9]}, "second": {"300 K": [0.0053, 0.053, 0.52, 4.8], "600 K": [0.0038, 0.038, 0.38, 3.5], "900 K": [0.0028, 0.028, 0.28, 2.6]}, "third": {"300 K": [0.0012, 0.012, 0.12, 0.98], "600 K": [0.0007, 0.007, 0.069, 0.61], "900 K": [0.00047, 0.0047, 0.047, 0.42]}}, "fermi_level_below_the_valence_band_top_eV": {"300 K": [-0.16, -0.1, -0.04, 0.03], "600 K": [-0.38, -0.26, -0.14, -0.02], "900 K": [-0.62, -0.44, -0.26, -0.07]}, "conductivity_mass_in_electron_masses": {"300 K": [5.7, 5.7, 5.8, 7.0], "600 K": [9.2, 9.2, 9.3, 10], "900 K": [13, 13, 13, 14]}, "seebeck_mass_in_electron_masses": {"300 K": [6.0, 6.1, 6.1, 6.0], "600 K": [4.8, 4.8, 4.7, 4.3], "900 K": [3.6, 3.6, 3.5, 3.2]}, "highest_power_factor_over_relaxation_time_1e10_W_per_m_K2_s": {"300 K": 9.2, "600 K": 9.7, "900 K": 7.9}, "doping_at_that_power_factor_per_cm3": {"300 K": 7e+20, "600 K": 9e+20, "900 K": 1e+21}, "seebeck_coefficient_at_that_power_factor_microvolt_per_K": {"300 K": 172, "600 K": 195, "900 K": 199}, "gap_of_these_bands_eV": 2.87}, "structure": {"cell": {"a": 6.23, "b": 7.463, "c": 7.937, "alpha": 77.89, "beta": 77.11, "gamma": 67.68}, "sites": [["Ag", "2i", 0.2204, 0.1534, 0.4001], ["C", "2i", 0.008, 0.2815, 0.9505], ["C", "2i", 0.1168, 0.5667, 0.1659], ["C", "2i", 0.12, 0.8022, 0.8978], ["C", "2i", 0.2237, 0.4579, 0.6633], ["C", "2i", 0.2516, 0.2236, 0.9207], ["C", "2i", 0.3616, 0.3111, 0.7734], ["N", "2i", 0.0123, 0.478, 0.3046], ["N", "2i", 0.0296, 0.9153, 0.7568], ["N", "2i", 0.2118, 0.9505, 0.6499], ["N", "2i", 0.3501, 0.7689, 0.8798], ["N", "2i", 0.4024, 0.8628, 0.724], ["H", "2i", 0.3074, 0.5098, 0.1412], ["H", "2i", 0.301, 0.5317, 0.547], ["H", "2i", 0.3521, 0.1131, 1.013], ["H", "2i", 0.4483, 0.7342, 0.2543]], "relaxed_in": "r²SCAN+rVV10", "starting_structure": "a measured one from the Crystallography Open Database"}, "ground_state": {"method": "r²SCAN+rVV10", "program": "dft", "energy_above_hull_meV_per_atom": 303, "magnetic_order": "none"}, "notes_on_the_results": {"notes": ["The holes are so heavy that they may hop rather than move in bands, which the calculation assumes.", "The bands have a gap of 2.87 eV, against a gap of 2.89 eV without spin–orbit coupling.", "Within 0.3 eV of their top, the valence bands have maxima at the zone-boundary point k = (0.5, 0.5, 0.5) (one valley) and at the zone-boundary point k = (0.5, 0.5, 0.5) (one valley, 0.04 eV lower). Here k is in the reciprocal axes of the conventional cell. Valleys with a barrier of under 15 meV between them count as one.", "The highest power factor is sought among the dopings of 10¹⁷ to 10²¹ per cm³ that give the coefficient the carriers' own sign, and leave the Fermi level within 0.5 eV of the gap. At 900 K it is still rising at one of those limits.", "The remaining notes are on the crystal's structure and ground state.", "Its volume ends 7% smaller than in the measured structure from which it began. The calculation leaves out thermal and zero-point expansion."]}, "run_times": {"this_property": ["r²SCAN single point, 2 runs (32 atoms): 6 s (36 k-points) and 12 s (120 k-points) on 16 vCPUs (AMD EPYC).", "r²SCAN single point with band energies, 3 runs (32 atoms, 36 k-points): from 9 s (bands at 45 k-points) to 16 s (bands at 129 k-points) on 16 vCPUs (AMD EPYC), summing to 34 s.", "r²SCAN+SOC single point with band energies, 2 runs (32 atoms, 36 k-points): 37 s (bands at 62 k-points) and 69 s (bands at 81 k-points) on 16 vCPUs.", "BoltzTraP2, band interpolation and Boltzmann transport (32 atoms, 13 bands, 103 irreducible k-points): 4 s on 4 vCPUs (Intel Xeon).", "BoltzTraP2, band interpolation and search for valleys (32 atoms, 13 bands, 103 irreducible k-points): 2 s on 4 vCPUs (Intel Xeon).", "Together these used 43 vCPU-minutes."]}}